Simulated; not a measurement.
{"material": "amorphous La₀.₇Si₀.₃O₁.₆₅ on monolayer MoSe₂", "family": "amorphous insulators on monolayer channels", "design": {"channel": "MoSe2", "host": "La", "guest": "Si", "share": 0.3, "nitrogen": 0}, "what": "one periodic stack of amorphous La₀.₇Si₀.₃O₁.₆₅ and monolayer MoSe₂, with two interfaces", "formula": "La30Mo12H8O75Se24Si13", "method": "A stack is periodic, with one perfect trigonal prismatic sheet of 12 formula units between the two faces of a film of the insulator. The film was melted and quenched alone by the learned potential PET-MAD, with every mass set to 25 u, and four hydrogens on each face, which extra anions balance (two H₂O in an oxide). Restraints kept it within 21 Å, the anions apart, and each hydrogen on an anion near its face. That potential, with D3's dispersion, laid the sheet on the film and set the stack's height. Then r²SCAN+rVV10 relaxed its atoms for up to about eight steps at Γ, and r²SCAN at one other k-point lined up the sheet and the film's middle by the potentials at their atoms. The insulator's edges are medians over 6 cells of the glass alone, which PET-MAD quenched and r²SCAN relaxed. They are from PBE0 with 1/ε∞ of exact exchange, in one snapshot of PET-MAD's zero-point and 300 K vibrations. The sheet is cut from the 2H crystal, as r²SCAN+rVV10 relaxes that. Its edges are the free sheet's in HSE06, each moved as spin–orbit coupling moves r²SCAN's. The code is our DFT code, but for the crystal, the spin–orbit shifts and the glass's ε∞, which are VASP's.", "check_against_measurements": {"summary": "This method failed its check, against 20 barriers for holes by photoemission on MoS₂ and WS₂ of one or more layers. A change of insulator was 1.31 eV off (root mean square), where 0.5 was allowed and predicting no change gives 1.28. The values were 1.0 eV off, and the worst, one each of TiO₂ and ZnO, 2.5 eV. Three changes of channel on silica were 0.95 eV off, against 0.57. Six conduction edges by internal photoemission were from 0.4 eV too low to 1.4 eV too high. These figures are from before hydrogen was tethered to the anions in the melt. The channel's gap, which the barrier for electrons subtracts, is unchecked, as are the density, the permittivity and the bonds.", "properties": {}}, "caveats": ["The barriers rest on the dipoles of the film's faces, which the potential and the assumed amount of hydrogen set, and the standard errors leave that out. The potential feels no long-range field, and nothing keeps a film unpolarised. So a stack's barriers are for the film's middle, between faces whose own can differ by 2 eV. An insulator that is grown on a sheet may meet it quite differently, and its screening of the sheet's gap isn't included.", "A stack has a gap if r²SCAN gives it over 0.3 eV at its one k-point. The others are averaged in, and the mean is unsound if they are the majority.", "By our own rule, a cell is partly crystallised if its cations' strongest Bragg peak is over half a perfect crystal's. Glassy ones have 0.15 to 0.4 of it, and some lie between.", "The hybrid's gaps of these glasses can miss those of real films by about 2 eV either way. Silica's is 9.9 eV against a measured 8.9 (Afanas'ev and Stesmans, 2000).", "The quick quench leaves defects in some films, such as molecules of water, or silicon with under four anions."], "this_stack": {"electron_barrier_ev": 2.647, "hole_barrier_ev": 1.585, "r2scan_gap_at_one_k_point_ev": 1.562}, "mean_of_all_stacks": {"electron_barrier_ev": 3.182, "hole_barrier_ev": 1.05, "percent_with_a_gap": 100.0}, "partly_crystallised": false, "strongest_bragg_peak_of_the_cations": 0.282, "closest_pair_across_without_hydrogen": {"atoms": "Se–O", "angstrom": 2.76}, "hydrogens_on_no_anion": 0, "oxygens_with_two_or_more_hydrogens": 0, "silicons_with_under_four_anions": 0, "quench_ps": 15.0, "structure_from_learned_potential": {"lattice_angstrom": [[11.46, 0.0, 0.0], [-5.73, 9.924, 0.0], [0.0, 0.0, 24.183]], "sites_fractional": [["Mo", 0.1673, 0.619, 0.0621], ["Se", 0.8357, 0.2855, 0.9947], ["Se", 0.8332, 0.2874, 0.1317], ["Mo", 0.3343, 0.9534, 0.0631], ["Se", 0.0005, 0.6203, 0.9934], ["Se", 0.9999, 0.6198, 0.1288], ["Mo", 0.1671, 0.1186, 0.0646], ["Se", 0.8337, 0.7876, 0.9941], ["Se", 0.833, 0.7853, 0.1308], ["Mo", 0.3348, 0.4519, 0.0634], ["Se", 0.0015, 0.1202, 0.9967], ["Se", 0.0002, 0.1187, 0.1337], ["Mo", 0.5016, 0.7871, 0.0622], ["Se", 0.1662, 0.4483, 0.9966], ["Se", 0.1693, 0.4552, 0.1314], ["Mo", 0.5015, 0.2848, 0.0636], ["Se", 0.1685, 0.9553, 0.9946], ["Se", 0.1666, 0.9502, 0.1319], ["Mo", 0.6675, 0.6185, 0.0621], ["Se", 0.3354, 0.2854, 0.9964], ["Se", 0.3345, 0.2859, 0.1323], ["Mo", 0.8333, 0.9535, 0.0636], ["Se", 0.5002, 0.6191, 0.9943], ["Se", 0.502, 0.6205, 0.1299], ["Mo", 0.6676, 0.1196, 0.063], ["Se", 0.334, 0.7872, 0.9937], ["Se", 0.3339, 0.7848, 0.1302], ["Mo", 0.8329, 0.452, 0.0619], ["Se", 0.5009, 0.1193, 0.9945], ["Se", 0.501, 0.1183, 0.132], ["Mo", 0.0004, 0.7876, 0.062], ["Se", 0.6657, 0.451, 0.9937], ["Se", 0.6677, 0.4524, 0.1307], ["Mo", 0.0002, 0.285, 0.065], ["Se", 0.6683, 0.9537, 0.9942], ["Se", 0.6657, 0.9527, 0.1311], ["La", 0.9897, 0.6512, 0.2658], ["Si", 0.0624, 0.6604, 0.3959], ["O", 0.5054, 0.3631, 0.4767], ["O", 0.9046, 0.3812, 0.8182], ["O", 0.0657, 0.2127, 0.7867], ["La", 0.3156, 0.6552, 0.2643], ["O", 0.6283, 0.538, 0.363], ["O", 0.2713, 0.5947, 0.498], ["La", 0.4859, 0.6872, 0.5297], ["La", 0.9741, 0.8868, 0.3782], ["Si", 0.5023, 0.9987, 0.5736], ["O", 0.1323, 0.8057, 0.4259], ["La", 0.6607, 0.7117, 0.2664], ["Si", 0.6963, 0.3185, 0.5655], ["O", 0.0532, 0.0259, 0.4621], ["O", 0.2833, 0.1857, 0.6902], ["Si", 0.9923, 0.4881, 0.7698], ["O", 0.4468, 0.4602, 0.2579], ["O", 0.5725, 0.8411, 0.7216], ["La", 0.1867, 0.7446, 0.8416], ["O", 0.5086, 0.9347, 0.6342], ["O", 0.429, 0.112, 0.7566], ["La", 0.0032, 0.637, 0.6484], ["La", 0.9481, 0.9256, 0.6573], ["O", 0.563, 0.3613, 0.7004], ["O", 0.0326, 0.8491, 0.8539], ["O", 0.0434, 0.6603, 0.5539], ["O", 0.0159, 0.5235, 0.433], ["O", 0.006, 0.1597, 0.6835], ["O", 0.5297, 0.9328, 0.5202], ["La", 0.2068, 0.3095, 0.6201], ["O", 0.0844, 0.8613, 0.3035], ["Si", 0.5597, 0.6598, 0.8452], ["O", 0.6364, 0.1565, 0.5796], ["La", 0.848, 0.2192, 0.6468], ["O", 0.3661, 0.8623, 0.7796], ["Si", 0.6024, 0.87, 0.6571], ["O", 0.8447, 0.3678, 0.2856], ["O", 0.5805, 0.0853, 0.8262], ["O", 0.1038, 0.8797, 0.6223], ["O", 0.3986, 0.3292, 0.7834], ["O", 0.6957, 0.652, 0.55], ["La", 0.1875, 0.0838, 0.8023], ["O", 0.7167, 0.771, 0.8534], ["O", 0.9934, 0.6301, 0.7806], ["O", 0.7771, 0.1053, 0.4247], ["O", 0.8756, 0.7401, 0.4691], ["O", 0.7489, 0.3414, 0.5029], ["La", 0.9131, 0.0961, 0.4973], ["O", 0.8203, 0.4014, 0.6067], ["La", 0.8632, 0.7403, 0.7838], ["O", 0.1483, 0.5248, 0.7729], ["O", 0.4957, 0.6084, 0.4384], ["O", 0.9105, 0.4247, 0.712], ["La", 0.3253, 0.6306, 0.7077], ["O", 0.9837, 0.243, 0.5736], ["La", 0.6368, 0.3778, 0.297], ["O", 0.3571, 0.0846, 0.4294], ["O", 0.1152, 0.5783, 0.2295], ["O", 0.1783, 0.4875, 0.6275], ["O", 0.8783, 0.9621, 0.7589], ["Si", 0.4246, 0.0128, 0.8056], ["La", 0.6863, 0.2824, 0.7678], ["O", 0.1745, 0.2055, 0.881], ["O", 0.0705, 0.3146, 0.4535], ["O", 0.5688, 0.5968, 0.7806], ["Si", 0.4088, 0.3216, 0.714], ["O", 0.4983, 0.5051, 0.8713], ["O", 0.361, 0.8836, 0.2635], ["La", 0.5674, 0.1311, 0.4464], ["O", 0.758, 0.5713, 0.253], ["Si", 0.4505, 0.3463, 0.5391], ["O", 0.848, 0.0997, 0.872], ["La", 0.9045, 0.3016, 0.3744], ["O", 0.6624, 0.4393, 0.8157], ["O", 0.4991, 0.9652, 0.381], ["O", 0.5345, 0.7193, 0.6294], ["O", 0.9209, 0.6309, 0.3673], ["O", 0.1143, 0.3631, 0.3301], ["O", 0.2992, 0.2173, 0.5442], ["O", 0.7536, 0.9713, 0.637], ["O", 0.3901, 0.444, 0.6874], ["O", 0.3139, 0.9933, 0.8516], ["O", 0.528, 0.7725, 0.2324], ["O", 0.4754, 0.6507, 0.3392], ["La", 0.1295, 0.8819, 0.5245], ["O", 0.8274, 0.6952, 0.6836], ["La", 0.6685, 0.9428, 0.8105], ["La", 0.2267, 0.2653, 0.2917], ["O", 0.1911, 0.5665, 0.8877], ["O", 0.8116, 0.1463, 0.7454], ["Si", 0.4953, 0.5445, 0.3782], ["O", 0.3626, 0.9971, 0.5736], ["O", 0.1726, 0.6644, 0.3511], ["O", 0.4049, 0.1778, 0.2816], ["O", 0.2167, 0.735, 0.679], ["O", 0.6987, 0.3204, 0.3847], ["O", 0.4686, 0.727, 0.8459], ["Si", 0.5314, 0.4532, 0.8127], ["O", 0.0904, 0.914, 0.7377], ["La", 0.2319, 0.5141, 0.4079], ["La", 0.6258, 0.8708, 0.3972], ["La", 0.0599, 0.4748, 0.5329], ["O", 0.9193, 0.8985, 0.5564], ["O", 0.5728, 0.3483, 0.5779], ["Si", 0.8047, 0.784, 0.5165], ["La", 0.618, 0.5584, 0.6416], ["O", 0.7772, 0.8665, 0.3392], ["O", 0.1667, 0.1108, 0.3542], ["La", 0.0502, 0.3204, 0.8655], ["La", 0.2588, 0.2108, 0.4404], ["La", 0.3002, 0.961, 0.3439], ["O", 0.4312, 0.4644, 0.568], ["Si", 0.9419, 0.1233, 0.7465], ["O", 0.3596, 0.397, 0.3722], ["O", 0.7248, 0.8531, 0.4867], ["La", 0.7453, 0.5085, 0.4427], ["La", 0.2939, 0.9627, 0.678], ["H", 0.8975, 0.371, 0.2538], ["H", 0.4517, 0.4441, 0.219], ["H", 0.4511, 0.9156, 0.2496], ["H", 0.3982, 0.1313, 0.2473], ["H", 0.2867, 0.5962, 0.8843], ["H", 0.8657, 0.0439, 0.8965], ["H", 0.2286, 0.2152, 0.913], ["H", 0.0064, 0.8574, 0.891]]}, "structure_after_r2scan": {"lattice_angstrom": [[11.46, 0.0, 0.0], [-5.73, 9.924, 0.0], [0.0, 0.0, 24.183]], "sites_fractional": [["Mo", 0.1676, 0.5956, 0.0613], ["Se", 0.8354, 0.2626, 0.9925], ["Se", 0.834, 0.2632, 0.1303], ["Mo", 0.3345, 0.9293, 0.0622], ["Se", 0.0019, 0.5968, 0.9917], ["Se", 0.0001, 0.5958, 0.1285], ["Mo", 0.1674, 0.0942, 0.0624], ["Se", 0.8335, 0.7626, 0.9924], ["Se", 0.8334, 0.7621, 0.13], ["Mo", 0.3348, 0.4285, 0.0617], ["Se", 0.0013, 0.0947, 0.9941], ["Se", 0.0003, 0.0948, 0.1312], ["Mo", 0.5021, 0.7638, 0.0616], ["Se", 0.1674, 0.4272, 0.994], ["Se", 0.1687, 0.43, 0.131], ["Mo", 0.503, 0.2619, 0.0619], ["Se", 0.1692, 0.9298, 0.9927], ["Se", 0.167, 0.9273, 0.1311], ["Mo", 0.6675, 0.5938, 0.061], ["Se", 0.3365, 0.2615, 0.9947], ["Se", 0.3349, 0.2617, 0.1309], ["Mo", 0.833, 0.9292, 0.0617], ["Se", 0.501, 0.5964, 0.9932], ["Se", 0.5024, 0.5964, 0.1294], ["Mo", 0.6685, 0.0955, 0.0611], ["Se", 0.3348, 0.7642, 0.993], ["Se", 0.3343, 0.7611, 0.1299], ["Mo", 0.8336, 0.4292, 0.0605], ["Se", 0.5011, 0.0949, 0.9927], ["Se", 0.5026, 0.0953, 0.1308], ["Mo", 0.001, 0.7633, 0.0607], ["Se", 0.6667, 0.4277, 0.9917], ["Se", 0.6683, 0.4282, 0.1303], ["Mo", 0.0011, 0.2618, 0.0625], ["Se", 0.6676, 0.9291, 0.992], ["Se", 0.6667, 0.9292, 0.1306], ["La", 0.9873, 0.6532, 0.2642], ["Si", 0.0577, 0.6642, 0.393], ["O", 0.4961, 0.3813, 0.4796], ["O", 0.8945, 0.389, 0.8228], ["O", 0.0756, 0.224, 0.7844], ["La", 0.3121, 0.658, 0.2638], ["O", 0.6249, 0.5433, 0.3618], ["O", 0.2657, 0.5816, 0.5019], ["La", 0.4876, 0.6975, 0.531], ["La", 0.9725, 0.8907, 0.3769], ["Si", 0.5039, 0.0104, 0.5745], ["O", 0.1292, 0.8098, 0.4233], ["La", 0.6589, 0.7084, 0.2653], ["Si", 0.6875, 0.3279, 0.5669], ["O", 0.0553, 0.028, 0.4602], ["O", 0.2839, 0.2044, 0.6927], ["Si", 0.9813, 0.497, 0.7745], ["O", 0.4551, 0.455, 0.2588], ["O", 0.5787, 0.8704, 0.7241], ["La", 0.167, 0.7595, 0.8565], ["O", 0.5083, 0.95, 0.636], ["O", 0.4182, 0.0987, 0.7601], ["La", 0.0193, 0.6403, 0.6473], ["La", 0.9486, 0.9389, 0.6513], ["O", 0.5591, 0.3713, 0.7072], ["O", 0.0269, 0.8735, 0.8573], ["O", 0.049, 0.6667, 0.552], ["O", 0.0139, 0.5291, 0.4308], ["O", 0.013, 0.1731, 0.6813], ["O", 0.5323, 0.9396, 0.5229], ["La", 0.2054, 0.3368, 0.6235], ["O", 0.0812, 0.8612, 0.3019], ["Si", 0.5815, 0.659, 0.84], ["O", 0.6366, 0.1681, 0.5806], ["La", 0.8661, 0.2507, 0.6456], ["O", 0.3459, 0.8455, 0.793], ["Si", 0.6061, 0.8888, 0.658], ["O", 0.8479, 0.3757, 0.2835], ["O", 0.5741, 0.0712, 0.8279], ["O", 0.1045, 0.8841, 0.6213], ["O", 0.3892, 0.3393, 0.7876], ["O", 0.6908, 0.6573, 0.5493], ["La", 0.1925, 0.0957, 0.804], ["O", 0.7298, 0.7804, 0.8547], ["O", 0.9951, 0.6429, 0.7906], ["O", 0.772, 0.1087, 0.4227], ["O", 0.8722, 0.7408, 0.4681], ["O", 0.7394, 0.3505, 0.5038], ["La", 0.9134, 0.0987, 0.4954], ["O", 0.8112, 0.4168, 0.6073], ["La", 0.8793, 0.7625, 0.7776], ["O", 0.1327, 0.5181, 0.7755], ["O", 0.4955, 0.6241, 0.4359], ["O", 0.8943, 0.4431, 0.7176], ["La", 0.3461, 0.6703, 0.7317], ["O", 0.9828, 0.2387, 0.5698], ["La", 0.6373, 0.3796, 0.2974], ["O", 0.3614, 0.093, 0.4286], ["O", 0.1129, 0.5742, 0.2258], ["O", 0.0966, 0.4627, 0.6287], ["O", 0.8846, 0.9761, 0.7566], ["Si", 0.4166, 0.0044, 0.8109], ["La", 0.677, 0.2741, 0.7693], ["O", 0.178, 0.2235, 0.8834], ["O", 0.0622, 0.3166, 0.4483], ["O", 0.6141, 0.5804, 0.7867], ["Si", 0.406, 0.3404, 0.7182], ["O", 0.5048, 0.5133, 0.8742], ["O", 0.3582, 0.8868, 0.2603], ["La", 0.5686, 0.1306, 0.4472], ["O", 0.7579, 0.5744, 0.2494], ["Si", 0.4412, 0.3593, 0.5423], ["O", 0.8678, 0.1161, 0.873], ["La", 0.9038, 0.3068, 0.3729], ["O", 0.6134, 0.3642, 0.8366], ["O", 0.4911, 0.9596, 0.3826], ["O", 0.5415, 0.7362, 0.6326], ["O", 0.9151, 0.6332, 0.3649], ["O", 0.1182, 0.3752, 0.3272], ["O", 0.2875, 0.2344, 0.5466], ["O", 0.7573, 0.9904, 0.6381], ["O", 0.3921, 0.4675, 0.6939], ["O", 0.313, 0.9996, 0.858], ["O", 0.5179, 0.7556, 0.2244], ["O", 0.4743, 0.6548, 0.3353], ["La", 0.1284, 0.8844, 0.5229], ["O", 0.8311, 0.713, 0.6807], ["La", 0.6873, 0.955, 0.8126], ["La", 0.2291, 0.2739, 0.2929], ["O", 0.2116, 0.5883, 0.8877], ["O", 0.8232, 0.1651, 0.7462], ["Si", 0.4932, 0.5524, 0.3773], ["O", 0.3647, 0.0102, 0.5711], ["O", 0.1683, 0.6686, 0.3481], ["O", 0.4148, 0.178, 0.2817], ["O", 0.2327, 0.7507, 0.6836], ["O", 0.6958, 0.3237, 0.3848], ["O", 0.4829, 0.7138, 0.8236], ["Si", 0.5293, 0.4337, 0.8222], ["O", 0.0966, 0.9256, 0.7389], ["La", 0.2309, 0.5212, 0.409], ["La", 0.6261, 0.8738, 0.3947], ["La", 0.0424, 0.4703, 0.5286], ["O", 0.9175, 0.9025, 0.5539], ["O", 0.5606, 0.3524, 0.58], ["Si", 0.8013, 0.7864, 0.5149], ["La", 0.6204, 0.5679, 0.6437], ["O", 0.7779, 0.8704, 0.3349], ["O", 0.1693, 0.1135, 0.3528], ["La", 0.0649, 0.345, 0.8587], ["La", 0.2605, 0.2151, 0.4408], ["La", 0.2991, 0.9641, 0.3439], ["O", 0.4291, 0.4794, 0.5741], ["Si", 0.9503, 0.1378, 0.7441], ["O", 0.3572, 0.4049, 0.374], ["O", 0.7231, 0.8565, 0.4844], ["La", 0.736, 0.512, 0.4423], ["La", 0.2938, 0.9768, 0.6757], ["H", 0.9114, 0.3835, 0.2552], ["H", 0.46, 0.4373, 0.22], ["H", 0.4474, 0.925, 0.2446], ["H", 0.4015, 0.1254, 0.2485], ["H", 0.3041, 0.6183, 0.8766], ["H", 0.9094, 0.0718, 0.8919], ["H", 0.253, 0.2559, 0.9087], ["H", 0.9652, 0.8696, 0.8856]]}, "definitions": "The barrier for holes is the channel's valence edge less the insulator's, and that for electrons is the insulator's conduction edge less the channel's. By our own rule, the glass's valence edge passes over one filled level for every 20 anions, which in oxides usually puts it 0.2 to 0.7 eV under the highest, and with nitrogen can put it further. Its conduction edge passes over up to as many empty levels that are spread over fewer than ten atoms.", "run_times": ["r²SCAN and HSE06 on the channel in our DFT code, 2 runs (3 to 12 atoms): 10 to 58 s each on 16 vCPUs (AMD EPYC).", "melt, quench and vibrations of the glass with PET-MAD, 6 runs (98 atoms): 1,743 to 2,119 s each on 4 vCPUs (AMD EPYC).", "r²SCAN relaxation of the glass in our DFT code, 6 runs (98 atoms): 202 to 848 s each on 16 vCPUs (AMD EPYC, Intel Xeon).", "levels of the glass in our DFT code, once with HSE06 and twice with dielectric-dependent PBE0, 6 runs (98 atoms): 207 to 514 s each on 16 vCPUs (AMD EPYC).", "melt and quench of the film with PET-MAD, 16 runs (126 atoms): 1,905 to 2,427 s each on 4 vCPUs (AMD EPYC).", "relaxation of the sheet on the film with PET-MAD and D3, 16 runs (162 atoms): 372 to 684 s each on 4 vCPUs (AMD EPYC).", "r²SCAN+rVV10 relaxation of the stack in our DFT code, 15 runs (162 atoms): 91 to 214 s each on 16 vCPUs (AMD EPYC, Intel Xeon).", "r²SCAN+rVV10 relaxation of the stack in our DFT code, with no result as it stopped with an error, 2 runs: 268 to 333 s each on 16 vCPUs (AMD EPYC)."]}